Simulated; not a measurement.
{"formula": "ZrNbCu2Sn4", "space_group": "P4mm", "property": "relaxed structure and formation energy", "method": {"name": "r²SCAN", "program": "dft", "known_error": "On alloys and other crystals with few anions or none in our tests, it missed measured formation enthalpies by 0.05 eV per atom and volumes by 1.5% on average. Its competing phases and elements may have used any of our builds. Put on one zero, their energies agreed within 0.13 meV per atom in nine of ten, but about one magnetic run in fifty ended in another state."}, "notes": ["A learned potential took the relaxation's first steps, and DFT finished it. No distortion of lower symmetry was looked for, except any that an order of spins or orbitals brings, so the crystal may be unstable against one.", "The values with spin–orbit coupling rest on a further run, with no atom moved. All the others leave it out.", "The hull is built from a list of measured and predicted phases of these elements, in the same method. Most of those were relaxed by a learned potential and then loosely by DFT, which in a few left the potential's cell as it was.", "In our tests the cohesive energies of 22 transition metals missed by 0.4 eV per atom on average, and a compound carries its elements' errors in proportion.", "The states at the Fermi level are averaged over about 0.1 eV.", "A label such as Sn1 counts that element's sites, in the structure's order.", "Our list of phases has no other structure of this formula, so none was compared.", "r²SCAN puts grey tin, the reference for Sn, about 0.1 eV per atom too far below white tin, the metal (against the real difference in Mehl et al., arXiv:2010.07168). So a metal's formation energy can be about 0.1 eV too high for each Sn atom, as our fit to measured intermetallics also finds, with a wide scatter. That changes its energy above the hull only where elemental Sn is a competing phase."], "structure": {"cell": {"a": 4.088, "c": 9.271}, "sites": [["Zr", "1a", 0, 0, 0], ["Nb", "1b", 0.5, 0.5, 0.4866], ["Cu", "2c", 0.5, 0, 0.7404], ["Sn", "1a", 0, 0, 0.5664], ["Sn", "1b", 0.5, 0.5, 0.9156], ["Sn", "2c", 0.5, 0, 0.2501]], "relaxed_in": "r²SCAN", "before_relaxation": {"source": "a calculated one from the Open Quantum Materials Database", "space_group": "P4mm", "cell": {"a": 4.108, "c": 9.312}, "sites": [["Zr", "1a", 0, 0, 0], ["Nb", "1b", 0.5, 0.5, 0.4857], ["Cu", "2c", 0.5, 0, 0.7413], ["Sn", "1a", 0, 0, 0.5642], ["Sn", "1b", 0.5, 0.5, 0.9201], ["Sn", "2c", 0.5, 0, 0.2493]]}}, "values": {"formation_energy_eV_per_atom": -0.171, "energy_above_hull_meV_per_atom": 46, "cohesive_energy_eV_per_atom": 4.29, "band_gap_eV": 0.0, "states_at_fermi_level_per_eV_per_atom": 0.24, "unenhanced_sommerfeld_coefficient_mJ_per_K2_per_mol_of_atoms": 0.56, "density_g_per_cm3": 8.43, "volume_Å3_per_atom": 19.36, "magnetic_order": "none", "formation_energy_with_spin_orbit_eV_per_atom": -0.171, "band_gap_with_spin_orbit_eV": 0.0, "states_at_fermi_level_with_spin_orbit_per_eV_per_atom": 0.24, "dimensions_of_bonding": 3, "is_polar": true, "nearest_neighbours_Å": {"Cu–Sn": 2.6, "Sn–Sn": 2.89, "Nb–Sn": 2.98, "Zr–Sn": 2.99}, "neighbours": {"Zr": "8 Sn (4 at 2.99 and 4 at 3.09 Å) and 4 Cu at 3.16 Å [distorted cuboctahedron]", "Nb": "8 Sn (4 at 2.98 and 4 at 3.00 Å) and 4 Cu at 3.12 Å [distorted cuboctahedron]", "Cu": "4 Sn (2 at 2.60 and 2 at 2.61 Å), 4 Cu at 2.89 Å, 2 Nb at 3.12 Å and 2 Zr at 3.16 Å [cuboctahedron]", "Sn1": "4 Cu at 2.60 Å, 4 Nb at 2.98 Å and 4 Sn at 3.57 Å", "Sn2": "4 Cu at 2.61 Å and 4 Zr at 2.99 Å", "Sn3": "6 Sn (4 at 2.89 and 2 at 3.57 Å), 2 Nb at 3.00 Å and 2 Zr at 3.09 Å"}, "lowest_mixture_of_other_formulas": [{"formula": "ZrCuSn2", "space_group": "P4/nmm", "share_of_atoms": 0.417, "formation_energy_eV_per_atom": -0.331, "structure_is_by_analogy": true}, {"formula": "ZrNb6Sn6", "space_group": "P6/mmm", "share_of_atoms": 0.271, "formation_energy_eV_per_atom": -0.29, "structure_is_by_analogy": true}, {"formula": "Sn", "share_of_atoms": 0.167}, {"formula": "Cu", "share_of_atoms": 0.146}], "energy_above_that_mixture_meV_per_atom": 46}, "notes_on_the_results": {"notes": ["The formation energy is relative to ω-Zr (lower in r²SCAN than its usual form), bcc Nb, fcc Cu and grey Sn.", "No lower state came from starting with parallel or opposed spins."]}, "run_times": {"relaxation_and_ground_state": ["The learned potential PET-MAD, first guess at the structure, which DFT may not use (8 atoms): 14 s on 4 vCPUs (AMD EPYC).", "r²SCAN single point, 12 runs: from 9 s (8 atoms, 196 k-points, light settings) to 37 s (16 atoms, 100 k-points, spin-polarised, light settings) on 4 vCPUs (AMD EPYC), summing to 3.8 min.", "r²SCAN single point (16 atoms, 128 k-points, spin-polarised, light settings): 20 s on 16 vCPUs (AMD EPYC).", "r²SCAN relaxation (8 atoms, 256 k-points, 5 steps): 22 s on 4 vCPUs (AMD EPYC).", "r²SCAN single point with band energies (8 atoms, 294 k-points, bands at 148 k-points): 31 s on 4 vCPUs (AMD EPYC).", "r²SCAN single point with density of states (8 atoms, 128 k-points, 1,024-point k-mesh for the density of states): 20 s on 4 vCPUs (AMD EPYC).", "r²SCAN+SOC single point with density of states (8 atoms, 128 k-points, 1,024-point k-mesh for the density of states): 25 s on 16 vCPUs (AMD EPYC).", "Together these used 33 vCPU-minutes."]}}